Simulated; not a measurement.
{"formula": "ScRuB4", "space_group": "Pbam", "property": "orbital make-up of the electronic states", "method": {"name": "r²SCAN, with Löwdin's projections of the states", "program": "our DFT code", "known_error": "In our tests on 61 crystals, our DFT code and VASP agreed within 0.05 eV on a centre and 1 point on a share nine times in ten, but another choice of orbitals often changes a share by 10 to 60% of itself, and typically moves a centre by 0.1 eV, or by 0.3 for an early metal's d and 0.7 for a metal's p."}, "notes": ["Our DFT code projects the states on free atoms' orbitals, made orthogonal by Löwdin's method, and our own script averages over energy, so counts and shares are approximate.", "A shell's centre is the mean energy of the middle 80% of its filled states, over all its element's atoms, and its marks are the means around their 10% and 90% points. Its count includes its share of the bonds, so a formally empty shell has one too.", "Energies are from the Fermi level, and states are counted down to −12 eV, or −17 for Sc 3d and B 2p. A shell may have gaps between its marks, so its centre is a mean and needn't be a level. Weight in a distant band can pull a mark far out, and the centre too.", "Densities of states are of both spins, and are converged to about 5%, except beside narrow peaks and in dips. Those at the Fermi level are averaged over about 0.1 eV, so beside a steep edge they take in its tail.", "The rest of the states lies in shells that aren't named, such as most elements' outer s, or in no orbital, as between the atoms. Most metals' empty p shells aren't projected on, so their neighbours' counts and shares take in part of that weight.", "The d shell of Sc is wide enough to take in part of the neighbours' states, so its weight in the filled states and at the Fermi level can be too high."], "values": {"filled_shells": {"Sc 3d": {"electrons_per_atom": 1.7, "centre_eV": -3.59, "lower_mark_eV": -8.7, "upper_mark_eV": -1.0}, "Ru 4d": {"electrons_per_atom": 7.0, "centre_eV": -3.61, "lower_mark_eV": -7.4, "upper_mark_eV": -1.0}, "B 2p": {"electrons_per_atom": 2.5, "centre_eV": -5.14, "lower_mark_eV": -10.1, "upper_mark_eV": -1.9}}, "states_at_the_fermi_level_per_eV_per_atom": 0.16, "mean_states_per_eV_per_atom_in_ranges_from_the_fermi_level": {"−1.5 to 0 eV": 0.22, "−0.3 to 0 eV": 0.14, "0 to 0.3 eV": 0.25, "0 to 1.5 eV": 0.27}, "shares_at_the_fermi_level_percent": {"Ru 4d": 43, "B 2p": 33, "Sc 3d": 20, "the rest": 4}, "states_at_the_fermi_level_per_eV_per_atom_of_its_element": {"Sc 3d": 0.19, "Ru 4d": 0.41, "B 2p": 0.079}}, "structure": {"cell": {"a": 5.834, "b": 11.251, "c": 3.439}, "sites": [["Sc", "4g", 0.1297, 0.1497, 0], ["Ru", "4g", 0.1424, 0.4064, 0], ["B", "4h", 0.0214, 0.6946, 0.5], ["B", "4h", 0.1146, 0.5489, 0.5], ["B", "4h", 0.1333, 0.9711, 0.5], ["B", "4h", 0.2048, 0.8136, 0.5]], "relaxed_in": "r²SCAN", "starting_structure": "a calculated one from the Open Quantum Materials Database"}, "ground_state": {"method": "r²SCAN", "program": "our DFT code", "energy_above_hull_meV_per_atom": 25, "magnetic_order": "none"}, "notes_on_the_results": {"notes": ["Within 1.5 eV of the Fermi level the density of states, per eV and atom and averaged over about 0.1 eV, is highest (0.43) at the upper end of that range. Within 1.5 eV of the Fermi level it is lowest (0.13) at −0.15 eV."]}, "run_times": {"this_property": ["Our DFT code, r²SCAN single point with density of states (24 atoms, 240 k-points, 1,254-point k-mesh for the density of states): 33 s on 16 vCPUs (AMD EPYC)."]}}